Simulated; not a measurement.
{"formula": "HfZrTiNi3PdAs4", "space_group": "Pm", "property": "relaxed structure and formation energy", "method": {"name": "r²SCAN", "program": "dft", "known_error": "On compounds other than oxides and halides in our tests, it missed measured formation enthalpies by 0.06 eV per atom and volumes by 1.6% on average. Its competing phases and elements may have used any of our builds. Put on one zero, their energies agreed within 0.13 meV per atom in nine of ten, but about one magnetic run in fifty ended in another state."}, "notes": ["A learned potential took the relaxation's first steps, and DFT finished it. No distortion of lower symmetry was looked for, except any that an order of spins or orbitals brings, so the crystal may be unstable against one.", "The values with spin–orbit coupling rest on a further run, with no atom moved. All the others leave it out.", "The hull is built from a list of measured and predicted phases of these elements, in the same method. Most of those were relaxed by a learned potential and then loosely by DFT, which in a few left the potential's cell as it was.", "In our tests the cohesive energies of 22 transition metals missed by 0.4 eV per atom on average, and a compound carries its elements' errors in proportion.", "The states at the Fermi level are averaged over about 0.1 eV.", "A label such as Ni1 counts that element's sites, in the structure's order.", "The formation energy is relative to hcp Hf, ω-Zr (lower in r²SCAN than its usual form), ω-Ti (lower in r²SCAN than its usual form), ferromagnetic fcc Ni, fcc Pd (ferromagnetic in r²SCAN, unlike the real metal; the moments lower that metal by about 10 meV per Pd atom) and black As (not its usual form).", "Our list of phases has no other structure of this formula, so none was compared."], "structure": {"cell": {"a": 6.352, "b": 3.8, "c": 7.248, "beta": 90.81}, "sites": [["Hf", "1a", 0, 0, 0], ["Zr", "1b", 0.0689, 0.5, 0.6176], ["Ti", "1a", 0.5078, 0, 0.1341], ["Ni", "1a", 0.3887, 0, 0.7503], ["Ni", "1a", 0.9152, 0, 0.3632], ["Ni", "1b", 0.1649, 0.5, 0.2501], ["Pd", "1b", 0.6829, 0.5, 0.8717], ["As", "1a", 0.3044, 0, 0.4267], ["As", "1a", 0.7644, 0, 0.6623], ["As", "1b", 0.2952, 0.5, 0.9428], ["As", "1b", 0.7763, 0.5, 0.2185]], "relaxed_in": "r²SCAN", "before_relaxation": {"source": "a calculated one from the Open Quantum Materials Database", "space_group": "Pm", "cell": {"a": 6.356, "b": 3.815, "c": 7.316, "beta": 90.84}, "sites": [["Hf", "1a", 0, 0, 0], ["Zr", "1b", 0.072, 0.5, 0.6176], ["Ti", "1a", 0.5083, 0, 0.1319], ["Ni", "1a", 0.3904, 0, 0.7489], ["Ni", "1a", 0.9152, 0, 0.363], ["Ni", "1b", 0.1689, 0.5, 0.2496], ["Pd", "1b", 0.6841, 0.5, 0.8707], ["As", "1a", 0.3104, 0, 0.4262], ["As", "1a", 0.7654, 0, 0.6615], ["As", "1b", 0.2957, 0.5, 0.9425], ["As", "1b", 0.7751, 0.5, 0.2185]]}}, "values": {"formation_energy_eV_per_atom": -0.805, "energy_above_hull_meV_per_atom": 29, "cohesive_energy_eV_per_atom": 5.01, "band_gap_eV": 0.0, "states_at_fermi_level_per_eV_per_atom": 0.15, "unenhanced_sommerfeld_coefficient_mJ_per_K2_per_mol_of_atoms": 0.34, "density_g_per_cm3": 8.54, "volume_Å3_per_atom": 15.9, "magnetic_order": "none", "formation_energy_with_spin_orbit_eV_per_atom": -0.804, "band_gap_with_spin_orbit_eV": 0.0, "states_at_fermi_level_with_spin_orbit_per_eV_per_atom": 0.15, "dimensions_of_bonding": 3, "is_polar": true, "nearest_neighbours_Å": {"Ni–As": 2.34, "Pd–As": 2.49, "Ti–As": 2.5, "Hf–Ni": 2.69, "Zr–As": 2.73}, "neighbours": {"Hf": "4 Ni (1 at 2.69, 2 at 2.82 and 1 at 3.08 Å), 5 As (2 at 2.71, 1 at 2.85 and 2 at 2.86 Å), 2 Pd at 2.91 Å, 2 Ti at 3.29 and 3.36 Å and 2 Zr at 3.39 Å [1 more As at 3.62 Å]", "Zr": "5 As (2 at 2.73, 1 at 2.74 and 2 at 2.80 Å), 5 Ni (1 at 2.74, 2 at 2.81 and 2 at 2.93 Å), 1 Pd at 3.09 Å and 2 Hf at 3.39 Å [1 more As at 3.42 Å]", "Ti": "5 As (1 at 2.50, 2 at 2.62 and 2 at 2.70 Å), 4 Ni (1 at 2.87, 2 at 3.02 and 1 at 3.05 Å), 2 Pd at 2.92 Å and 2 Hf at 3.29 and 3.36 Å", "Ni1": "4 As (1 at 2.40, 2 at 2.44 and 1 at 2.48 Å), 2 Pd at 2.80 Å, 1 Ti at 2.87 Å, 2 Zr at 2.93 Å and 1 Hf at 3.08 Å", "Ni2": "4 As (2 at 2.34, 1 at 2.38 and 1 at 2.51 Å), 2 Ni at 2.61 Å, 1 Hf at 2.69 Å, 2 Zr at 2.81 Å and 1 Ti at 3.05 Å [NiAs₄ tetrahedron, angles 104 to 117°]", "Ni3": "4 As (1 at 2.39, 2 at 2.45 and 1 at 2.48 Å), 2 Ni at 2.61 Å, 1 Zr at 2.74 Å, 2 Hf at 2.82 Å and 2 Ti at 3.02 Å [NiAs₄ tetrahedron, angles 102 to 114°]", "Pd": "4 As (2 at 2.49, 1 at 2.52 and 1 at 2.57 Å), 2 Ni at 2.80 Å, 2 Hf at 2.91 Å, 2 Ti at 2.92 Å and 1 Zr at 3.09 Å", "As1": "4 Ni (1 at 2.40, 2 at 2.45 and 1 at 2.51 Å), 1 Ti at 2.50 Å and 2 Zr at 2.80 Å", "As2": "2 Ni at 2.38 and 2.48 Å, 2 Pd at 2.49 Å, 2 Zr at 2.73 Å and 1 Hf at 2.85 Å", "As3": "3 Ni (1 at 2.39 and 2 at 2.44 Å), 1 Pd at 2.52 Å, 2 Ti at 2.70 Å, 2 Hf at 2.71 Å and 1 Zr at 2.74 Å", "As4": "3 Ni (2 at 2.34 and 1 at 2.48 Å), 1 Pd at 2.57 Å, 2 Ti at 2.62 Å and 2 Hf at 2.86 Å"}, "shortest_distances_of_other_pairs_Å": {"Hf–Hf": 3.8, "Zr–Zr": 3.8, "Ti–Ti": 3.8, "Pd–Pd": 3.8}, "lowest_mixture_of_other_formulas": [{"formula": "Ti3Ni4As4", "space_group": "Pm", "share_of_atoms": 0.333, "formation_energy_eV_per_atom": -0.76, "structure_is_from": "OQMD"}, {"formula": "Zr2Ni3As3", "space_group": "Pnma", "share_of_atoms": 0.327, "formation_energy_eV_per_atom": -0.861, "structure_is_from": "OQMD"}, {"formula": "Hf3Pd4As4", "space_group": "Pm", "share_of_atoms": 0.191, "formation_energy_eV_per_atom": -0.847, "structure_is_from": "OQMD"}, {"formula": "Hf3Ni3As4", "space_group": "I-43d", "share_of_atoms": 0.096, "formation_energy_eV_per_atom": -0.851, "structure_is_from": "Alexandria"}, {"formula": "HfPd3", "space_group": "P6_3/mmc", "share_of_atoms": 0.029, "formation_energy_eV_per_atom": -0.881, "structure_is_from": "the Materials Project"}, {"formula": "HfZr3As4", "space_group": "P3m1", "share_of_atoms": 0.024, "formation_energy_eV_per_atom": -1.288, "structure_is_from": "OQMD"}], "energy_above_that_mixture_meV_per_atom": 29}, "notes_on_the_results": {"notes": ["Through its 5 As, Hf shares edges with 2 Hf, 2 Zr, 2 Ti, 4 Ni and 2 Pd, and corners with 4 Ti, 6 Ni and 2 Pd. Through its 5 As, Zr shares edges with 2 Hf, 2 Zr, 5 Ni and 1 Pd, and corners with 4 Ti, 5 Ni and 3 Pd. Through its 5 As, Ti shares edges with 2 Hf, 2 Ti, 4 Ni and 2 Pd, and corners with 4 Hf, 4 Zr and 8 Ni. Through its 4 As, Ni1 shares edges with 1 Hf, 2 Zr, 1 Ti and 2 Pd, and corners with 3 Hf, 2 Zr, 3 Ti and 8 Ni (Ni–As–Ni 103 to 129°). Through its 4 As, Ni2 shares edges with 1 Hf, 2 Zr, 1 Ti and 2 Ni, and corners with 3 Hf, 3 Ti, 4 Ni (Ni–As–Ni 109 to 129°) and 4 Pd. Through its 4 As, Ni3 shares edges with 2 Hf, 1 Zr, 2 Ti and 2 Ni, and corners with 3 Zr, 2 Ti, 6 Ni (Ni–As–Ni 102 to 129°) and 2 Pd. Through its 4 As, Pd shares edges with 2 Hf, 1 Zr, 2 Ti and 2 Ni, and corners with 2 Hf, 3 Zr, 6 Ni and 2 Pd (Pd–As–Pd 99°).", "No lower state came from starting with parallel or opposed spins.", "It has no gap, as the valence and conduction bands overlap, by at least 0.25 eV.", "With spin–orbit coupling it has no gap, as the valence and conduction bands overlap by at least 0.21 eV. Without it there is none, as they overlap by at least 0.25 eV. The two overlaps come from different k-points, so a change in them needn't all be the coupling's."]}, "run_times": {"relaxation_and_ground_state": ["The learned potential PET-OMat, first guess at the structure, which DFT may not use (11 atoms): 8 s on 4 vCPUs (AMD EPYC).", "r²SCAN single point, 4 runs (11 atoms): from 20 s (192 k-points, light settings) to 32 s (48 k-points, spin-polarised) on 4 vCPUs (AMD EPYC), summing to 1.8 min.", "r²SCAN single point, 8 runs: from 15 s (11 atoms, 192 k-points, spin-polarised, light settings) to 40 s (22 atoms, 96 k-points, spin-polarised, light settings) on 16 vCPUs (AMD EPYC), summing to 3.6 min.", "r²SCAN relaxation (11 atoms, 210 k-points, 6 steps): 27 s on 16 vCPUs (AMD EPYC).", "r²SCAN single point with band energies, 2 runs (11 atoms, 240 k-points): 36 s (bands at 358 k-points) and 64 s (bands at 1,166 k-points) on 16 vCPUs (AMD EPYC).", "r²SCAN single point with band energies, 2 runs (11 atoms, 240 k-points): 51 s (bands at 10 k-points) and 56 s (bands at 25 k-points) on 4 vCPUs (AMD EPYC).", "r²SCAN single point with density of states (11 atoms, 96 k-points, 768-point k-mesh for the density of states): 21 s on 16 vCPUs (AMD EPYC).", "r²SCAN+SOC single point with density of states (11 atoms, 96 k-points, 768-point k-mesh for the density of states): 83 s on 16 vCPUs (AMD EPYC).", "r²SCAN+SOC single point with band energies (11 atoms, 96 k-points, bands at 14 k-points): 32 s on 16 vCPUs (AMD EPYC).", "Together these used 2.4 vCPU-hours."]}}